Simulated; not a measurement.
{"formula": "SrHfS3", "space_group": "Pnma", "property": "point defect", "of": {"defect": "Li on Sr's site"}, "method": {"name": "DD-RSH-CAM supercell at one k-point, with the atoms held where r²SCAN left them after a search in PBEsol, and corrected for its size", "program": "VASP 6.6.1, with our DFT code for the band gap and the permittivities, and pydefect 0.10.1 for the correction", "known_error": "Four deep acceptors' levels were 0.4 to 1.2 eV deeper than measured."}, "notes": ["Charges from +3 to −1 were calculated, in a supercell of 60 atoms whose images lie 9.8 Å apart. There, at one mean-value k-point, away from Γ, VASP relaxed 18 defect structures with PBEsol, and then, with r²SCAN, the best at each charge that the defect held. A relaxation stops, often at its first step in the second functional, once it is predicted to gain under 4 meV more in the first or 8 meV in the second, and that gain is counted. One that runs out of steps may have up to 50 meV left. The size correction (after Kumagai and Oba) uses a static permittivity of 36 to 40 by axis.", "This Li has no valence electron left to give once the defect's charge is −1, so at +3 the further holes are on the host's atoms. Only the nearest neighbours are listed, so longer bonds may be left out.", "The remaining notes are on the crystal's structure and ground state.", "The gap in r²SCAN is typically 20 to 30% too narrow, by our tests.", "With spin–orbit coupling a gap in r²SCAN is usually too narrow, so it needn't be nearer the real one than the gap without."], "caution": "Some of these results are doubtful; see the notes after them.", "values": {"host_band_gap_eV": 2.59, "stable_charges": null, "transition_levels": [{"charges": "+3/-1", "above_valence_band_eV": null, "below_conduction_band_eV": null}]}, "structure": {"cell": {"a": 7.088, "b": 9.746, "c": 6.741}, "sites": [["Sr", "4c", 0.0768, 0.25, 0.4768], ["Hf", "4a", 0, 0, 0], ["S", "4c", 0.4823, 0.25, 0.5941], ["S", "8d", 0.1981, 0.548, 0.694]], "relaxed_in": "r²SCAN", "starting_structure": "a calculated one from the Materials Project"}, "ground_state": {"method": "r²SCAN", "program": "our DFT code", "energy_above_hull_meV_per_atom": 7, "magnetic_order": "none"}, "notes_on_the_results": {"notes": ["VASP then ran DD-RSH-CAM on five of the defect's structures and on the perfect cell, with the atoms held. Those are the states that were stable in r²SCAN or might become so, and the hybrid hasn't tested any other charge. The valence-band top is the perfect cell's highest level, moved by r²SCAN's step from its k-point to the true top, and the gap of 2.6 eV is DD-RSH-CAM's by our DFT code. These values leave out spin–orbit coupling, which narrows the ground state's gap by 0.11 eV. DD-RSH-CAM's share of exact exchange falls from 100% at short range to 14% at long range, which is the inverse of the crystal's electronic permittivity, and is half way between at 0.4 Å. Where a band edge is made of d levels whose shell isn't full, DD-RSH-CAM's gap can be far too wide: by 1 to 3 eV in the monoxides from MnO to NiO (Liu et al., 2020, J. Phys.: Condens. Matter 32, 015502). In our tests it is 0.7 eV too wide in TiO₂, whose shell is empty, and in LiCoO₂, whose cobalt has no moment, it is 6.5 eV where HSE06 gives 4.2.", "As the Fermi level rises through the gap, the defect's charge seems to go from +3 to −1. (+3/−1) isn't settled: at a charge of +2, its electron might trap itself in so polar a crystal, and no distortion that would trap it was calculated. Whatever that state's energy, the charges +3 and +1 cross 0.99 eV above the valence-band top and 1.60 eV below the conduction-band bottom. The charge of −1 may not be stable at all, since the state at a charge of +2 may lie lower.", "Counting from the valence-band top, the study from r²SCAN's energies, in HSE06's gap of 2.3 eV, has (+3/−1) unsettled at 0.62 eV.", "At a charge of −1, it has 4 S at 2.50 to 2.62 Å, where Sr had 8 S at 2.97 to 3.36 Å (of which 5 S are now 4.01 to 4.52 Å away), and lies 1.6 Å off the site. At a charge of +3, it has 5 S at 2.49 to 2.84 Å, where Sr had 8 S at 2.97 to 3.36 Å (of which 4 S are now 3.87 to 4.09 Å away), and lies 1.5 Å off the site, and one S atom has moved 2.1 Å towards the defect's site, and two S have formed a bond of 2.09 Å.", "These further numbers aren't settled. By DD-RSH-CAM's own states, at +3, +1, 0 and −1, (+3/−1) lies 0.88 eV above the valence-band top.", "The remaining notes are on the crystal's structure and ground state.", "The crystal lies 7 meV per atom above another structure of this formula, one from OQMD in space group Pnma too but with its atoms arranged differently."]}, "run_times": {"this_property": ["Our DFT code, r²SCAN DFPT permittivity and Born charges with their ground state (20 atoms, 36 k-points, further k-points of its own for the field's response): 2.1 min on 16 vCPUs (AMD EPYC).", "Our DFT code, RPA@r²SCAN dielectric matrix at one q-point with its ground state (20 atoms, 2 k-points, 1,942 empty bands, 150 eV screening cutoff): 1.7 min on 16 vCPUs (Intel Xeon).", "Our DFT code, DD-RSH-CAM single point (20 atoms, 24 k-points): 2.7 min on 16 vCPUs (AMD EPYC).", "Our DFT code, DD-RSH-CAM's screened stand-in single point with band energies (20 atoms, 24 k-points, bands at 5 k-points): 4.5 min on 16 vCPUs (AMD EPYC).", "Our DFT code, r²SCAN single point (20 atoms, 24 k-points): 33 s on 4 vCPUs (AMD EPYC).", "Our DFT code, HSE06 single point with band energies (20 atoms, 24 k-points, bands at 5 k-points): 4.3 min on 16 vCPUs (AMD EPYC).", "Our DFT code, r²SCAN single point with band energies (20 atoms, 54 k-points, bands at 4 k-points): 37 s on 4 vCPUs (AMD EPYC).", "Our DFT code, r²SCAN DFPT Γ-point phonons, permittivity and Born charges with their ground state (20 atoms, 36 k-points, further k-points of its own for the field's response): 3.1 min on 16 vCPUs (AMD EPYC).", "pydefect, finite-size charge corrections, 36 runs: 2 to 5 s each on 4 vCPUs (AMD EPYC), summing to 94 s.", "Its runs, timed or not, include those on the perfect crystal, and the semilocal search for the defect's structures."]}}